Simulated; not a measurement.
{"formula": "BaBiBS4", "space_group": "C2/m", "property": "point defect", "of": {"defect": "S on B's site"}, "method": {"name": "HSE06 supercell at one k-point, with the atoms held where r²SCAN left them after a search in PBEsol, and corrected for its size", "program": "VASP 6.6.1, with our DFT code for the band gap and the permittivities, and pydefect 0.10.1 for the correction", "known_error": "This sort of defect wasn't checked systematically, but donors' levels deeper than 0.1 eV were 0.3 eV from measured ones on average, and anion vacancies' 0.5 eV."}, "notes": ["Charges from +3 to −1 were calculated, in a supercell of 56 atoms whose images lie 9.9 Å apart. There, at one mean-value k-point, away from Γ, VASP relaxed 19 defect structures with PBEsol, and then, with r²SCAN, the best at each charge that the defect held. A relaxation stops, often at its first step in the second functional, once it is predicted to gain under 4 meV more in the first or 8 meV in the second, and that gain is counted. One that runs out of steps may have up to 50 meV left. The size correction (after Kumagai and Oba) uses a static permittivity taken as 8 to over 200 by axis. In our DFT code's perturbation theory with r²SCAN a polar vibration is too near zero in frequency to fix the permittivity, and that vibration is taken as real and very soft.", "Only the nearest neighbours are listed, so longer bonds may be left out.", "In such a compound of Bi, HSE06's gap may be too wide as well as too narrow, and the levels' depths err with it.", "The remaining notes are on the crystal's structure and ground state.", "Without spin–orbit coupling, the gap in r²SCAN of a compound of Pb, Bi or Po can be far wider than the real one, as it is in PbTe and Bi₂Te₃.", "With spin–orbit coupling a gap in r²SCAN is usually too narrow, so it needn't be nearer the real one than the gap without."], "caution": "Some of these results are doubtful; see the notes after them.", "values": {"host_band_gap_eV": 2.79, "stable_charges": [1, -1], "transition_levels": [{"charges": "+1/-1", "above_valence_band_eV": 1.46, "below_conduction_band_eV": 1.32}]}, "structure": {"cell": {"a": 15.173, "b": 6.269, "c": 7.676, "beta": 101.29}, "sites": [["Ba", "4i", 0.1805, 0, 0.1905], ["Bi", "4i", 0.4515, 0, 0.2419], ["B", "4i", 0.1041, 0, 0.656], ["S", "4i", 0.0348, 0, 0.82], ["S", "4i", 0.3397, 0, 0.9546], ["S", "8j", 0.1395, 0.2477, 0.5708]], "relaxed_in": "r²SCAN", "starting_structure": "a measured one from the Crystallography Open Database"}, "ground_state": {"method": "r²SCAN", "program": "our DFT code", "energy_above_hull_meV_per_atom": 0, "magnetic_order": "none"}, "notes_on_the_results": {"notes": ["VASP then ran HSE06 on three of the defect's structures and on the perfect cell, with the atoms held. Those are the states that were stable in r²SCAN or might become so, and the hybrid hasn't tested any other charge. The valence-band top is the perfect cell's highest level, moved by r²SCAN's step from its k-point to the true top, and the gap of 2.8 eV is HSE06's by our DFT code. These values leave out spin–orbit coupling, which narrows the ground state's gap by 0.31 eV.", "As the Fermi level rises through the gap, the defect's charge goes from +1 to −1. (+1/−1) lies 1.46 eV above the valence-band top and 1.32 eV below the conduction-band bottom. It takes more than one electron at once (negative U), and there the charge 0 lies 0.55 eV higher.", "Counting from the valence-band top, the study from r²SCAN's energies, in the same gap, has (+1/−1) at 1.40 eV.", "At a charge of +1, it has 3 S at 2.01 to 2.04 Å, where B had 3 S at 1.80 Å, and lies 0.8 Å off the site. At a charge of −1, it has 2 S at 2.02 Å, where B had 3 S at 1.80 Å (of which 1 S is now 3.35 Å away), and lies 1.5 Å off the site, and one Bi atom has moved 0.7 Å towards the defect's site.", "At a charge of −1 at least one starting structure didn't settle, or rearranged the whole cell, and is left out."]}, "run_times": {"this_property": ["Our DFT code, r²SCAN single point (14 atoms, 30 k-points): 9 s on 4 vCPUs (AMD EPYC).", "Our DFT code, HSE06 single point with band energies (14 atoms, 30 k-points, bands at 5 k-points): 3.0 min on 16 vCPUs (AMD EPYC).", "Our DFT code, r²SCAN single point with band energies (14 atoms, 64 k-points, bands at 4 k-points): 15 s on 4 vCPUs (AMD EPYC).", "Our DFT code, r²SCAN DFPT Γ-point phonons, permittivity and Born charges with their ground state (14 atoms, 48 k-points, further k-points of its own for the field's response): 59 s on 16 vCPUs (AMD EPYC).", "Our DFT code, r²SCAN DFPT Γ-point phonons with their ground state (14 atoms, 192 k-points): 82 s on 16 vCPUs (AMD EPYC).", "pydefect, finite-size charge corrections, 20 runs: 3 to 5 s each on 4 vCPUs (AMD EPYC), summing to 76 s.", "Its runs, timed or not, include those on the perfect crystal, and the semilocal search for the defect's structures."]}}